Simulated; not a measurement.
{"formula": "K2Ge(OH)6", "space_group": "R-3", "property": "orbital make-up of the electronic states", "method": {"name": "r²SCAN, with Löwdin's projections of the states", "program": "our DFT code", "known_error": "In our tests on 61 crystals, our DFT code and VASP agreed within 0.05 eV on a centre and 1 point on a share nine times in ten, but another choice of orbitals often changes a share by 10 to 60% of itself, and typically moves a centre by 0.1 eV, or by 0.3 for an early metal's d and 0.7 for a metal's p."}, "notes": ["Our DFT code projects the states on free atoms' orbitals, made orthogonal by Löwdin's method, and our own script averages over energy, so counts and shares are approximate.", "A shell's centre is the mean energy of the middle 80% of its filled states, over all its element's atoms, and its marks are the means around their 10% and 90% points. Its count includes its share of the bonds, so a formally empty shell has one too.", "What a shell has below the lowest energy that is counted, as in the 2s bands of N, O and F, is left out, so its count can be short.", "Energies are from the valence-band top, and states are counted down to −12 eV, or −17 for K 3p and Ge 4s. A shell may have gaps between its marks, so its centre is a mean and needn't be a level. Weight in a distant band can pull a mark far out, and the centre too.", "The shares of the highest filled and the lowest empty state are means over any states that are degenerate with them. Those within 0.3 eV can differ, since a flatter band nearby can outweigh that state.", "The remaining notes are on the crystal's structure and ground state.", "The gap in r²SCAN is typically 20 to 30% too narrow, by our tests."], "caution": "Some of these results are doubtful; see the notes after them.", "values": {"filled_shells": {"K 3p": {"electrons_per_atom": 6.0, "centre_eV": -10.82, "lower_mark_eV": -10.9, "upper_mark_eV": -10.7}, "Ge 4s": {"electrons_per_atom": 0.6, "centre_eV": -7.47, "lower_mark_eV": -7.8, "upper_mark_eV": -5.1}, "Ge 4p": {"electrons_per_atom": 1.0, "centre_eV": -4.31, "lower_mark_eV": -5.8, "upper_mark_eV": -2.0}, "O 2p": {"electrons_per_atom": 5.1, "centre_eV": -2.02, "lower_mark_eV": -5.6, "upper_mark_eV": -0.2}, "H 1s": {"electrons_per_atom": 0.3, "centre_eV": -4.92, "lower_mark_eV": -6.6, "upper_mark_eV": -2.9}}, "shares_within_0.3_eV_of_the_valence_band_top_percent": {"O 2p": 98, "the rest": 2}, "shares_within_0.3_eV_of_the_conduction_band_bottom_percent": {"Ge 4s": 14, "O 2p": 11, "H 1s": 10, "the rest": 65}, "shares_of_the_highest_filled_state_percent": {"O 2p": 98, "the rest": 2}, "shares_of_the_lowest_empty_state_percent": {"Ge 4s": 13, "H 1s": 10, "O 2p": 8, "the rest": 68}}, "structure": {"cell": {"a": 6.39, "c": 12.329}, "sites": [["K", "6c", 0, 0, 0.2889], ["Ge", "3a", 0, 0, 0], ["O", "18f", 0.0572, 0.4722, 0.7547], ["H", "18f", 0.0226, 0.5785, 0.7981]], "relaxed_in": "r²SCAN", "starting_structure": "a calculated one, made by putting other elements into a structure from the Materials Project or the Crystallography Open Database and relaxing it with the learned potential PET-OMat"}, "ground_state": {"method": "r²SCAN", "program": "our DFT code", "energy_above_hull_meV_per_atom": 0, "magnetic_order": "none"}, "notes_on_the_results": {"notes": ["The highest energy at which K 3p holds most of the states is −10.70 eV, and the next band begins 2.70 eV above that.", "The rest of the states lies in shells that aren't named, such as most elements' outer s, or in no orbital, as between the atoms. At the conduction-band bottom it is so large that the named shells are a poor description. Most metals' empty p shells aren't projected on, so their neighbours' counts and shares take in part of that weight."]}, "run_times": {"this_property": ["Our DFT code, r²SCAN single point with density of states (15 atoms, 5×5×5 k-mesh, 11×11×11 k-mesh for the density of states): 12 s on 16 vCPUs (Intel Xeon)."]}}